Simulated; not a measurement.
{"formula": "ZnB2O4", "space_group": "C2/c", "property": "Bader charges", "method": {"name": "r²SCAN, with Bader's analysis of the density", "program": "our DFT code", "known_error": "In our tests on over 100 crystals, our DFT code's and VASP's mean charges of an element differed by 0.01 e in the median, and by about 0.3 e at most, in perchlorates, where our DFT code's match a calculation with all the electrons."}, "notes": ["Sites are numbered by element in the order of the structure's list, and are given only where an element's atoms differ by 0.05 e or more.", "A Bader charge is not an oxidation state: in a salt it's usually smaller, and in an alloy it also counts how the atoms share the space.", "Our own script averages the atoms' charges, and gives any maximum of the density on a bond between two like atoms of a non-metal or metalloid to those atoms.", "The remaining notes are on the crystal's structure and ground state.", "The gap in r²SCAN is typically 20 to 30% too narrow, by our tests."], "values": {"mean_charges_e": {"Zn": 1.42, "B": 2.43, "O": -1.57}, "charges_of_unlike_sites_e": {"O1": -1.6, "O2": -1.54}, "mean_basin_volumes_Å3": {"Zn": 8.9, "B": 1.2, "O": 11.2}}, "structure": {"cell": {"a": 9.25, "b": 5.736, "c": 4.398, "beta": 106.01}, "sites": [["Zn", "4e", 0, 0.1822, 0.25], ["B", "8f", 0.19, 0.3914, 0.8811], ["O", "8f", 0.1427, 0.4159, 0.5423], ["O", "8f", 0.1435, 0.1575, 0.9827]], "relaxed_in": "r²SCAN", "starting_structure": "a calculated one from the Open Quantum Materials Database"}, "ground_state": {"method": "r²SCAN", "program": "our DFT code", "energy_above_hull_meV_per_atom": 62, "magnetic_order": "none"}, "run_times": {"this_property": ["Our DFT code, r²SCAN single point with Bader charges (14 atoms, 324 k-points): 30 s on 4 vCPUs (AMD EPYC)."]}}